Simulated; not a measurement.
{"material": "amorphous HfSiO₄", "defect": "interstitial C", "method": "These results are calculated by density functional theory, in the hybrid HSE06 unless a key names another functional. The film is modelled by 6 periodic cells, with no surface, which were chosen from 8 for a low energy, a wide gap and few dangling bonds. First the learned potential PET-MAD-S 1.6 quenched them from the melt at about 70 K/ps, with springs to keep hot anions from pairing. r²SCAN then aged each by keeping whichever of over 100 local disturbances lowered it, and r²SCAN+rVV10 relaxed it to zero stress. Plain r²SCAN then relaxed its atoms once more. Each site is a random hollow of a cell. The film only relaxes about the defect, and isn't melted or annealed with it, so an impurity that was there during growth may be bonded otherwise. The search can move the defect by a bond or more, and to another place at each charge. Our plane-wave PAW DFT code relaxed each charge at fixed volume and spin, first in r²SCAN (500 eV) from distorted starts and from the neighbouring charges' structures, and then in HSE06 (450 eV) from the best of those, at Γ. Spin–orbit coupling and zero-point motion are left out. Charged cells have Kumagai and Oba's correction, and vertical levels that of Gake et al., both in our own code, with the film's dielectric constants from perturbation theory in r²SCAN, at Γ in one to three of its cells.", "known_error": "In our tests, mostly on vacancies, H and main-group guests in oxides and nitrides, a site's thermodynamic level in HSE06 moved by 0.05 eV in VASP at the same structures (root mean square), by 0.2 in a cell four times as large, and by 0.2 with 60% more starts, which moved a mean of six sites by 0.1. Most hardly moved, and a few by 1 eV or more. Those starts moved HSE06's vertical levels by 0.4 eV, and formation energies in both HSE06 and r²SCAN by 0.2, apart from two sites in Si₃N₄. Where we compared them, HSE06's gaps of such cells lay from about 1.5 eV under measured ones (SiO₂ and AlN) to about 1 over (Nb₂O₅), so whether a level near an edge is in a real film's gap isn't settled.", "check_against_measurements": "In HSE06, eleven vertical levels in amorphous oxides were 0.9 eV from measured absorption, photoemission and detrapping energies (root mean square), which misses our bar of 0.6, though an absorption also has the attraction that these leave out. The error in a change was 1.2 eV, against 2.1 for predicting none. HSE06's thermodynamic levels in two silicate glasses failed against redox potentials in melts: under 80% of pairs were in order, and changes were worse than predicting none. A melt compensates each charge and these cells don't, and the errors follow the defect's charge, by about 1 eV for each unit.", "definitions": "A level is the Fermi level at which two relaxed charges are equal in energy, whatever barrier lies between them. A vertical level keeps the atoms of its first charge, and has no attraction between electron and hole. Each method's edges are its own highest filled and lowest empty levels of the same cell with nothing added. They can be tail states, and they and the film's own traps can lie on the miscoordinated atoms that a fast quench leaves. U is the level at which a charge gains an electron less that at which it loses one. It is given only at sites where every carrier is on or beside the defect, and the spin on the C changes in both steps with no bond between anions made or broken, so its mean needn't be the difference of the mean levels. A carrier counts as spread if under about half of it lies in a sphere of 15 atoms' volume. So small a cell can't hold a shallow, hydrogen-like state. A state with no unpaired electron is spin-restricted. Each method has its own state of each charge, which is the lowest that it found, except that one with a spread carrier has to be 0.7 eV lower to count, and one with a carrier trapped elsewhere 0.5 eV. Charges that weren't tried can be lower, as the film itself can trap further carriers. A bond is any contact within 0.45 Å of the covalent radii's sum that no third atom bridges at over 80°. Formation energies have the Fermi level at the method's own valence edge, and exchange atoms with graphite. They leave out what the glass itself gained, where undoing the defect shows a gain. If the C held all the change, its formal valence would be the charge.", "charges_tried": ["+3", "+2", "+1", "0", "−1", "−2", "−3"], "charges_left_out_as_too_large_for_the_cell": ["+4", "−4"], "sites": 6, "levels": [{"charges": "+3/+2", "above_valence_edge_in_hse06_ev": {"mean": 0.72, "standard_deviation": 0.48, "sites": 6}, "below_conduction_edge_in_hse06_ev": {"mean": 5.22, "standard_deviation": 0.51, "sites": 6}, "above_valence_edge_by_site_in_hse06_ev": [0.55, 0.9, 0.02, 1.4, 0.48, 0.97], "above_valence_edge_in_r2scan_ev": {"mean": -0.03, "standard_deviation": 0.39, "sites": 6}}, {"charges": "+2/+1", "above_valence_edge_in_hse06_ev": {"mean": 3.66, "standard_deviation": 0.7, "sites": 6}, "below_conduction_edge_in_hse06_ev": {"mean": 2.28, "standard_deviation": 0.76, "sites": 6}, "above_valence_edge_by_site_in_hse06_ev": [3.35, 3.02, 2.83, 4.09, 4.05, 4.63], "above_valence_edge_in_r2scan_ev": {"mean": 2.73, "standard_deviation": 0.73, "sites": 6}}, {"charges": "+1/0", "above_valence_edge_in_hse06_ev": {"mean": 2.9, "standard_deviation": 0.37, "sites": 6}, "below_conduction_edge_in_hse06_ev": {"mean": 3.04, "standard_deviation": 0.4, "sites": 6}, "above_valence_edge_by_site_in_hse06_ev": [2.73, 3.29, 2.29, 2.8, 3.15, 3.12], "above_valence_edge_in_r2scan_ev": {"mean": 2.13, "standard_deviation": 0.34, "sites": 6}, "notes_on_hse06": ["At 1 of the 6 sites neither charge is the lowest anywhere in the gap."]}, {"charges": "0/−1", "above_valence_edge_in_hse06_ev": {"mean": 3.88, "standard_deviation": 0.39, "sites": 6}, "below_conduction_edge_in_hse06_ev": {"mean": 2.06, "standard_deviation": 0.35, "sites": 6}, "above_valence_edge_by_site_in_hse06_ev": [4.24, 4.22, 4.03, 3.82, 3.76, 3.19], "above_valence_edge_in_r2scan_ev": {"mean": 2.93, "standard_deviation": 0.4, "sites": 6}}, {"charges": "−1/−2", "above_valence_edge_in_hse06_ev": {"mean": 3.98, "standard_deviation": 0.32, "sites": 6}, "below_conduction_edge_in_hse06_ev": {"mean": 1.96, "standard_deviation": 0.34, "sites": 6}, "above_valence_edge_by_site_in_hse06_ev": [4.45, 3.83, 4.16, 3.52, 3.88, 4.04], "above_valence_edge_in_r2scan_ev": {"mean": 3.18, "standard_deviation": 0.3, "sites": 6}, "notes_on_hse06": ["At 1 of the 6 sites neither charge is the lowest anywhere in the gap."]}, {"charges": "−2/−3", "above_valence_edge_in_hse06_ev": {"mean": 4.97, "standard_deviation": 0.72, "sites": 6}, "below_conduction_edge_in_hse06_ev": {"mean": 0.96, "standard_deviation": 0.68, "sites": 6}, "above_valence_edge_by_site_in_hse06_ev": [3.59, 5.47, 5.57, 4.88, 5.05, 5.28], "above_valence_edge_in_r2scan_ev": {"mean": 3.95, "standard_deviation": 0.7, "sites": 6}}, {"charges": "+2/0", "above_valence_edge_in_hse06_ev": {"mean": 3.28, "standard_deviation": 0.46, "sites": 6}, "below_conduction_edge_in_hse06_ev": {"mean": 2.66, "standard_deviation": 0.52, "sites": 6}, "above_valence_edge_by_site_in_hse06_ev": [3.04, 3.15, 2.56, 3.44, 3.6, 3.87], "above_valence_edge_in_r2scan_ev": {"mean": 2.43, "standard_deviation": 0.46, "sites": 6}}, {"charges": "0/−2", "above_valence_edge_in_hse06_ev": {"mean": 3.93, "standard_deviation": 0.28, "sites": 6}, "below_conduction_edge_in_hse06_ev": {"mean": 2.01, "standard_deviation": 0.27, "sites": 6}, "above_valence_edge_by_site_in_hse06_ev": [4.34, 4.02, 4.1, 3.67, 3.82, 3.62], "above_valence_edge_in_r2scan_ev": {"mean": 3.06, "standard_deviation": 0.28, "sites": 6}}, {"charges": "−1/−3", "above_valence_edge_in_hse06_ev": {"mean": 4.48, "standard_deviation": 0.32, "sites": 6}, "below_conduction_edge_in_hse06_ev": {"mean": 1.46, "standard_deviation": 0.28, "sites": 6}, "above_valence_edge_by_site_in_hse06_ev": [4.02, 4.65, 4.87, 4.2, 4.47, 4.66], "above_valence_edge_in_r2scan_ev": {"mean": 3.56, "standard_deviation": 0.3, "sites": 6}}, {"charges": "+2/−1", "above_valence_edge_in_hse06_ev": {"mean": 3.48, "standard_deviation": 0.23, "sites": 6}, "below_conduction_edge_in_hse06_ev": {"mean": 2.46, "standard_deviation": 0.28, "sites": 6}, "above_valence_edge_by_site_in_hse06_ev": [3.44, 3.51, 3.05, 3.57, 3.66, 3.65], "above_valence_edge_in_r2scan_ev": {"mean": 2.6, "standard_deviation": 0.22, "sites": 6}}, {"charges": "0/−3", "above_valence_edge_in_hse06_ev": {"mean": 4.28, "standard_deviation": 0.22, "sites": 6}, "below_conduction_edge_in_hse06_ev": {"mean": 1.66, "standard_deviation": 0.16, "sites": 6}, "above_valence_edge_by_site_in_hse06_ev": [4.09, 4.51, 4.59, 4.07, 4.23, 4.17], "above_valence_edge_in_r2scan_ev": {"mean": 3.35, "standard_deviation": 0.22, "sites": 6}}], "vertical_levels": [{"from_charge": "+3", "to_charge": "+2", "above_valence_edge_in_hse06_ev": {"mean": 4.31, "standard_deviation": 0.25, "sites": 5}, "below_conduction_edge_in_hse06_ev": {"mean": 1.6, "standard_deviation": 0.29, "sites": 5}, "above_valence_edge_by_site_in_hse06_ev": [4.35, 3.92, null, 4.6, 4.38, 4.34], "notes_on_hse06": ["At 1 of the 6 sites there is no value, as a carrier lay away from the defect, the orbital nearest the gap wasn't the defect's, the changed state wasn't found on it, or a calculation failed. The mean leaves such sites out."]}, {"from_charge": "+2", "to_charge": "+3", "above_valence_edge_in_hse06_ev": {"mean": -0.48, "sites": 1}, "below_conduction_edge_in_hse06_ev": {"mean": 6.42, "sites": 1}, "above_valence_edge_by_site_in_hse06_ev": [null, null, null, -0.48, null, null], "notes_on_hse06": ["At 5 of the 6 sites there is no value, as a carrier lay away from the defect, the orbital nearest the gap wasn't the defect's, the changed state wasn't found on it, or a calculation failed. The mean leaves such sites out.", "At 1 of the 6 sites it lies within the valence band."]}, {"from_charge": "+2", "to_charge": "+1", "above_valence_edge_in_hse06_ev": {"mean": 5.05, "standard_deviation": 0.4, "sites": 3}, "below_conduction_edge_in_hse06_ev": {"mean": 0.92, "standard_deviation": 0.47, "sites": 3}, "above_valence_edge_by_site_in_hse06_ev": [5.49, 4.7, 4.97, null, null, null], "notes_on_hse06": ["At 3 of the 6 sites there is no value, as a carrier lay away from the defect, the orbital nearest the gap wasn't the defect's, the changed state wasn't found on it, or a calculation failed. The mean leaves such sites out."]}, {"from_charge": "+1", "to_charge": "+2", "above_valence_edge_in_hse06_ev": {"mean": 0.68, "standard_deviation": 1.08, "sites": 6}, "below_conduction_edge_in_hse06_ev": {"mean": 5.26, "standard_deviation": 1.1, "sites": 6}, "above_valence_edge_by_site_in_hse06_ev": [0.01, 0.77, -0.63, 1.02, 2.54, 0.36], "notes_on_hse06": ["At 1 of the 6 sites it lies within the valence band."]}, {"from_charge": "+1", "to_charge": "0", "above_valence_edge_in_hse06_ev": {"mean": 4.46, "standard_deviation": 0.46, "sites": 5}, "below_conduction_edge_in_hse06_ev": {"mean": 1.49, "standard_deviation": 0.52, "sites": 5}, "above_valence_edge_by_site_in_hse06_ev": [4.47, 4.56, 3.68, 4.71, null, 4.86], "notes_on_hse06": ["At 1 of the 6 sites there is no value, as a carrier lay away from the defect, the orbital nearest the gap wasn't the defect's, the changed state wasn't found on it, or a calculation failed. The mean leaves such sites out."]}, {"from_charge": "0", "to_charge": "+1", "above_valence_edge_in_hse06_ev": {"mean": 1.1, "standard_deviation": 0.42, "sites": 6}, "below_conduction_edge_in_hse06_ev": {"mean": 4.84, "standard_deviation": 0.39, "sites": 6}, "above_valence_edge_by_site_in_hse06_ev": [1.06, 1.91, 1.05, 0.91, 0.7, 0.95]}, {"from_charge": "0", "to_charge": "−1", "above_valence_edge_in_hse06_ev": {"mean": 5.9, "standard_deviation": 0.25, "sites": 5}, "below_conduction_edge_in_hse06_ev": {"mean": 0.04, "standard_deviation": 0.22, "sites": 5}, "above_valence_edge_by_site_in_hse06_ev": [5.89, 5.91, 6.26, null, 5.56, 5.9], "notes_on_hse06": ["At 3 of the 6 sites it lies within the conduction band.", "At 1 of the 6 sites there is no value, as a carrier lay away from the defect, the orbital nearest the gap wasn't the defect's, the changed state wasn't found on it, or a calculation failed. The mean leaves such sites out."]}, {"from_charge": "−1", "to_charge": "0", "above_valence_edge_in_hse06_ev": {"mean": 1.79, "standard_deviation": 0.51, "sites": 6}, "below_conduction_edge_in_hse06_ev": {"mean": 4.15, "standard_deviation": 0.47, "sites": 6}, "above_valence_edge_by_site_in_hse06_ev": [1.96, 2.63, 1.79, 1.51, 1.78, 1.07]}, {"from_charge": "−1", "to_charge": "−2", "above_valence_edge_in_hse06_ev": {"mean": 5.61, "standard_deviation": 0.48, "sites": 6}, "below_conduction_edge_in_hse06_ev": {"mean": 0.33, "standard_deviation": 0.48, "sites": 6}, "above_valence_edge_by_site_in_hse06_ev": [5.62, 6.07, 5.38, 4.91, 6.23, 5.45], "notes_on_hse06": ["At 2 of the 6 sites it lies within the conduction band."]}, {"from_charge": "−2", "to_charge": "−1", "above_valence_edge_in_hse06_ev": {"mean": 2.42, "standard_deviation": 0.46, "sites": 6}, "below_conduction_edge_in_hse06_ev": {"mean": 3.52, "standard_deviation": 0.45, "sites": 6}, "above_valence_edge_by_site_in_hse06_ev": [2.91, 2.39, 2.93, 2.22, 1.71, 2.34]}, {"from_charge": "−3", "to_charge": "−2", "above_valence_edge_in_hse06_ev": {"mean": 2.46, "standard_deviation": 0.53, "sites": 6}, "below_conduction_edge_in_hse06_ev": {"mean": 3.48, "standard_deviation": 0.48, "sites": 6}, "above_valence_edge_by_site_in_hse06_ev": [1.55, 2.93, 2.94, 2.18, 2.58, 2.59]}], "u_by_charge_in_hse06_ev": {"+2": {"mean": 2.94, "standard_deviation": 0.58, "sites": 6}, "+1": {"mean": -0.77, "standard_deviation": 0.63, "sites": 6}, "0": {"mean": 0.98, "standard_deviation": 0.6, "sites": 6}, "−1": {"mean": 0.11, "standard_deviation": 0.44, "sites": 6}, "−2": {"mean": 0.99, "standard_deviation": 0.92, "sites": 6}}, "states_in_hse06": [{"charge": "+3", "sites_by_where_its_carriers_lie": {"on or beside the defect": 6}, "sites_where_it_is_the_lowest_of_the_charges_tried_somewhere_in_the_gap": 6, "sites_by_unpaired_electrons": {"1": 6}, "sites_by_element_with_most_spin": {"C": 6}, "spin_on_the_added_C_where_the_state_has_unpaired_electrons": {"mean": 0.62, "standard_deviation": 0.09, "sites": 6}, "bonds_of_the_added_C": {"O": {"mean_number": 2.5, "mean_length_angstrom": 1.32}}, "formation_energy_in_r2scan_ev": {"mean": -0.59, "standard_deviation": 1.33, "sites": 6}}, {"charge": "+2", "sites_by_where_its_carriers_lie": {"on or beside the defect": 6}, "sites_where_it_is_the_lowest_of_the_charges_tried_somewhere_in_the_gap": 6, "sites_by_unpaired_electrons": {"0": 6}, "bonds_of_the_added_C": {"O": {"mean_number": 1.3, "mean_length_angstrom": 1.2}, "Si": {"mean_number": 0.3, "mean_length_angstrom": 1.95}, "Hf": {"mean_number": 0.3, "mean_length_angstrom": 2.41}}, "formation_energy_in_r2scan_ev": {"mean": -0.62, "standard_deviation": 1.01, "sites": 6}}, {"charge": "+1", "sites_by_where_its_carriers_lie": {"on or beside the defect": 6}, "sites_where_it_is_the_lowest_of_the_charges_tried_somewhere_in_the_gap": 1, "sites_by_unpaired_electrons": {"1": 6}, "sites_by_element_with_most_spin": {"C": 5, "O": 1}, "spin_on_the_added_C_where_the_state_has_unpaired_electrons": {"mean": 0.43, "standard_deviation": 0.11, "sites": 6}, "bonds_of_the_added_C": {"O": {"mean_number": 1.2, "mean_length_angstrom": 1.22}, "Si": {"mean_number": 0.8, "mean_length_angstrom": 1.96}, "Hf": {"mean_number": 0.7, "mean_length_angstrom": 2.42}}, "formation_energy_in_r2scan_ev": {"mean": 2.11, "standard_deviation": 0.46, "sites": 6}}, {"charge": "0", "sites_by_where_its_carriers_lie": {"on or beside the defect": 6}, "sites_where_it_is_the_lowest_of_the_charges_tried_somewhere_in_the_gap": 5, "sites_by_unpaired_electrons": {"0": 6}, "bonds_of_the_added_C": {"O": {"mean_number": 1.2, "mean_length_angstrom": 1.3}, "Si": {"mean_number": 1.0, "mean_length_angstrom": 1.87}, "Hf": {"mean_number": 0.8, "mean_length_angstrom": 2.25}}, "formation_energy_in_r2scan_ev": {"mean": 4.24, "standard_deviation": 0.27, "sites": 6}}, {"charge": "−1", "sites_by_where_its_carriers_lie": {"on or beside the defect": 6}, "sites_where_it_is_the_lowest_of_the_charges_tried_somewhere_in_the_gap": 3, "sites_by_unpaired_electrons": {"1": 6}, "sites_by_element_with_most_spin": {"C": 6}, "spin_on_the_added_C_where_the_state_has_unpaired_electrons": {"mean": 0.62, "standard_deviation": 0.07, "sites": 6}, "bonds_of_the_added_C": {"Hf": {"mean_number": 1.5, "mean_length_angstrom": 2.29}, "O": {"mean_number": 1.0, "mean_length_angstrom": 1.36}, "Si": {"mean_number": 1.0, "mean_length_angstrom": 1.82}}, "formation_energy_in_r2scan_ev": {"mean": 7.18, "standard_deviation": 0.44, "sites": 6}}, {"charge": "−2", "sites_by_where_its_carriers_lie": {"on or beside the defect": 6}, "sites_where_it_is_the_lowest_of_the_charges_tried_somewhere_in_the_gap": 5, "sites_by_unpaired_electrons": {"0": 6}, "bonds_of_the_added_C": {"Hf": {"mean_number": 2.2, "mean_length_angstrom": 2.25}, "O": {"mean_number": 1.0, "mean_length_angstrom": 1.47}, "Si": {"mean_number": 0.8, "mean_length_angstrom": 1.8}}, "formation_energy_in_r2scan_ev": {"mean": 10.36, "standard_deviation": 0.67, "sites": 6}}, {"charge": "−3", "sites_by_where_its_carriers_lie": {"on or beside the defect": 6}, "sites_where_it_is_the_lowest_of_the_charges_tried_somewhere_in_the_gap": 6, "sites_by_unpaired_electrons": {"1": 6}, "sites_by_element_with_most_spin": {"C": 6}, "spin_on_the_added_C_where_the_state_has_unpaired_electrons": {"mean": 0.7, "standard_deviation": 0.05, "sites": 6}, "bonds_of_the_added_C": {"Hf": {"mean_number": 2.5, "mean_length_angstrom": 2.28}, "Si": {"mean_number": 1.0, "mean_length_angstrom": 1.81}}, "formation_energy_in_r2scan_ev": {"mean": 14.3, "standard_deviation": 0.81, "sites": 6}}], "film": {"cells": 6, "atoms_in_a_cell": {"Hf": 18, "O": 72, "Si": 18}, "atoms_of_all_its_cells_by_number_of_bonds_in_r2scan": {"Hf": {"5": 20, "6": 59, "7": 25, "8": 4}, "O": {"2": 219, "3": 196, "4": 17}, "Si": {"4": 107, "5": 1}}, "density_in_r2scan_rvv10_g_per_cm3": 5.42, "static_dielectric_constant_in_r2scan": 9.19, "electronic_dielectric_constant_in_r2scan": 3.09, "gap_in_hse06_ev": 5.94, "gap_in_r2scan_ev": 4.77, "cells_found_to_trap_one_hole_stably_with_nothing_added_in_hse06": "6 of 6", "level_of_that_hole_above_valence_edge_in_hse06_ev": {"mean": 0.82, "standard_deviation": 0.19, "sites": 6}, "cells_found_to_trap_one_electron_stably_with_nothing_added_in_hse06": "6 of 6", "level_of_that_electron_above_valence_edge_in_hse06_ev": {"mean": 5.36, "standard_deviation": 0.13, "sites": 6}}, "run_times": ["a batch of r²SCAN relaxations in our DFT code, 315 runs (108 to 109 atoms): 13 to 2,387 s each on 16 vCPUs (AMD EPYC, Intel Xeon).", "a batch of HSE06 relaxations in our DFT code, 59 runs (108 to 109 atoms): 52 to 741 s each on 16 vCPUs (AMD EPYC).", "a batch of HSE06 single points in our DFT code, 6 runs (109 atoms): 608 to 1,230 s each on 16 vCPUs (AMD EPYC)."]}